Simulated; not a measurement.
{"formula": "Cs3Ta(O2)4", "space_group": "I-42m", "property": "relaxed structure and formation energy", "method": {"name": "r²SCAN", "program": "dft", "known_error": "On oxides and halides in our tests, it missed measured formation enthalpies by 0.07 eV per atom and volumes by 1% on average. Its competing phases and elements may have used one too. Put on one zero, their energies agreed within 0.13 meV per atom in nine of ten, but about one magnetic run in fifty ended in another state."}, "notes": ["A learned potential took the relaxation's first steps, and DFT finished it. No distortion of lower symmetry was looked for, except any that an order of spins or orbitals brings, so the crystal may be unstable against one.", "The values with spin–orbit coupling rest on a further run, with no atom moved. All the others leave it out.", "The hull is built from a list of measured and predicted phases of these elements, in the same method. Most of those were relaxed by a learned potential and then loosely by DFT, which in a few left the potential's cell as it was.", "In our tests the cohesive energies of 22 transition metals missed by 0.4 eV per atom on average, and a compound carries its elements' errors in proportion.", "A label such as Cs1 counts that element's sites, in the structure's order.", "The formation energy is relative to bcc Cs, bcc Ta and O₂ molecules.", "Our list of phases has no other structure of this formula, so none was compared.", "In a wide-gap oxide of Ti, V, Nb, Ta, Mo or W, the gap in r²SCAN is typically 0 to 15% below the measured edge of absorption, by our tests."], "values": {"formation_energy_eV_per_atom": -1.573, "energy_above_hull_meV_per_atom": 102, "cohesive_energy_eV_per_atom": 4.3, "band_gap_eV": 3.9, "gap_is_direct": false, "least_direct_gap_eV": 4.04, "density_g_per_cm3": 5.13, "volume_Å3_per_atom": 19.1, "magnetic_order": "none", "formation_energy_with_spin_orbit_eV_per_atom": -1.572, "band_gap_with_spin_orbit_eV": 3.9, "least_direct_gap_with_spin_orbit_eV": 4.04, "dimensions_of_bonding": 3, "is_polar": false, "nearest_neighbours_Å": {"O–O": 1.49, "Ta–O": 2.0, "Cs–O": 2.98}, "neighbours": {"Cs1": "8 O (4 at 3.00 and 4 at 3.21 Å)", "Cs2": "12 O (4 at 2.98, 4 at 3.31 and 4 at 3.49 Å)", "Ta": "8 O (4 at 2.00 and 4 at 2.06 Å)", "O1": "1 O at 1.49 Å, 1 Ta at 2.00 Å (O–O–Ta 70°) and 3 Cs (2 at 2.98 and 1 at 3.00 Å)", "O2": "1 O at 1.49 Å, 1 Ta at 2.06 Å (O–O–Ta 66°) and 5 Cs (1 at 3.21, 2 at 3.31 and 2 at 3.49 Å)"}, "lowest_mixture_of_other_formulas": [{"formula": "Cs8Ta6O19", "space_group": "I4/m", "share_of_atoms": 0.458, "formation_energy_eV_per_atom": -2.771, "structure_is_from": "the Materials Project"}, {"formula": "CsO2", "space_group": "C2/c", "share_of_atoms": 0.354, "formation_energy_eV_per_atom": -0.957, "structure_is_from": "our own calculations"}, {"formula": "Cs(O2)4", "space_group": "Immm", "share_of_atoms": 0.188, "formation_energy_eV_per_atom": -0.352, "structure_is_by_analogy": true}], "energy_above_that_mixture_meV_per_atom": 102}, "structure": {"cell": {"a": 7.435, "c": 8.292}, "sites": [["Cs", "2a", 0, 0, 0], ["Cs", "4d", 0, 0.5, 0.25], ["Ta", "2b", 0, 0, 0.5], ["O", "8i", 0.1294, 0.1294, 0.3227], ["O", "8i", 0.1953, 0.1953, 0.4821]], "relaxed_in": "r²SCAN", "before_relaxation": {"source": "a calculated one from the Materials Project", "space_group": "I-42m", "cell": {"a": 7.435, "c": 8.29}, "sites": [["Cs", "2a", 0, 0, 0], ["Cs", "4d", 0, 0.5, 0.25], ["Ta", "2b", 0, 0, 0.5], ["O", "8i", 0.1294, 0.1294, 0.3219], ["O", "8i", 0.196, 0.196, 0.4826]]}}, "measured": ["The measured highest Raman-active phonon that isn't an LO mode is 830 cm⁻¹, at room temperature, by Raman scattering, on a powder (Haxhillazi, thesis, 2003)."], "notes_on_the_results": {"notes": ["The relaxed crystal is itself among the listed phases, one from the Materials Project, and the Materials Project or the COD lists a sample in its space group.", "No moments survive from a start with parallel spins.", "The band gap is indirect, from the zone-boundary point k = (0.5, 0.5, 0.5) to a point near k = (0, 0, 0.6). The least direct gap lies at a point near k = (0, 0, 0.6). Here k is in the reciprocal axes of the conventional cell."]}, "run_times": {"relaxation_and_ground_state": ["r²SCAN single point, 3 runs (12 atoms): from 4 s (3×3×3 k-mesh) to 13 s (45 k-points, spin-polarised) on 4 vCPUs, summing to 26 s.", "r²SCAN relaxation (12 atoms, 45 k-points, 6 steps): 14 s on 4 vCPUs (Intel Xeon 6975P-C).", "r²SCAN single point with band energies, 2 runs (12 atoms, 45 k-points): 8 s (bands at 17 k-points) and 45 s (bands at 36 k-points) on 4 vCPUs.", "r²SCAN+SOC single point with band energies (12 atoms, 3×3×3 k-mesh, bands at 11 k-points): 16 s on 4 vCPUs (AMD EPYC).", "Together these used 7.3 vCPU-minutes."]}}